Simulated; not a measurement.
{"formula": "Ba2(ClO2)4·7H2O", "space_group": "C2/c", "property": "band gap under pressure", "method": {"name": "r²SCAN+rVV10, from cells of slightly less and more volume with the shape and atoms relaxed, at 0 K", "program": "dft", "known_error": "In our tests of r²SCAN on nine mostly stiff crystals without moments, the gap's dE/d ln V was on average 1.0 eV from the measured one and its dE/dP 7 meV per GPa, though a soft crystal's error per GPa can be many times that."}, "notes": ["Its molecules, chains or layers are only weakly bound to one another, so the modulus, and any slope per GPa, is rough.", "The remaining notes are on the crystal's structure and ground state.", "The gap in r²SCAN+rVV10 is typically 20 to 30% too narrow, by our tests."], "structure": {"cell": {"a": 18.046, "b": 13.488, "c": 6.623, "beta": 108.7}, "sites": [["Ba", "8f", 0.2424, 0.1262, 0.242], ["H", "8f", 0.0199, 0.3481, 0.6618], ["H", "8f", 0.0286, 0.0721, 0.8713], ["H", "8f", 0.0351, 0.3006, 0.3582], ["H", "8f", 0.0529, 0.1728, 0.1561], ["H", "8f", 0.0591, 0.0591, 0.1841], ["H", "8f", 0.1107, 0.2939, 0.9429], ["H", "8f", 0.1707, 0.3532, 0.1277], ["Cl", "8f", 0.0935, 0.4689, 0.3529], ["Cl", "8f", 0.1373, 0.1294, 0.6499], ["O", "4e", 0, 0.2565, 0.25], ["O", "4e", 0, 0.6954, 0.25], ["O", "4e", 0, 0.9704, 0.25], ["O", "8f", 0.079, 0.1146, 0.1192], ["O", "8f", 0.0856, 0.3914, 0.5241], ["O", "8f", 0.1663, 0.301, 0.0205], ["O", "8f", 0.1757, 0.4516, 0.3244], ["O", "8f", 0.1892, 0.0587, 0.8285], ["O", "8f", 0.1903, 0.1987, 0.5638]], "relaxed_in": "r²SCAN+rVV10", "starting_structure": "a measured one from the Crystallography Open Database"}, "values": {"gap_slope_with_pressure_meV_per_GPa": -56.4, "gap_slope_with_log_volume_eV": 1.77, "least_direct_gap_slope_with_log_volume_eV": 1.77, "hydrostatic_bulk_modulus_GPa": 31.5}, "ground_state": {"method": "r²SCAN+rVV10", "program": "dft", "energy_above_hull_meV_per_atom": 135, "band_gap_eV": 3.08, "magnetic_order": "none"}, "notes_on_the_results": {"notes": ["With 2% less and more volume (steps of 0.02 in ln V), and the shape and atoms relaxed, the pressure changes by +0.67 and −0.59 GPa, which is a bulk modulus of 31.5 GPa. Each 1% of volume changes a by 0.41%, b by 0.27% and c by 0.31%, and the angles too.", "The r²SCAN+rVV10 gap changes by −37 meV when squeezed and by +34 meV when stretched, so dE/d ln V is 1.77 eV and dE/dP is −56.4 meV per GPa.", "The gap stays direct, so the least direct gap has nearly the same slope."]}, "run_times": {"this_property": ["r²SCAN+rVV10 relaxation in a fixed cell, 7 runs (70 atoms, 60 k-points): from 39 s (2 steps) to 3.1 min (6 steps) on 16 vCPUs (Intel Xeon), summing to 11 min.", "r²SCAN+rVV10 single point with band energies, 3 runs (70 atoms, bands at 41 k-points): from 36 s (18 k-points) to 36 s (12 k-points) on 16 vCPUs (Intel Xeon), summing to 1.8 min.", "Together these used 3.4 vCPU-hours."]}}